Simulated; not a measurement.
{"formula": "RaMn(PO4)2", "space_group": "C2/m", "property": "refractive index and optical absorption", "method": {"name": "r²SCAN+U by independent particles, moved to HSE06's gap, without excitons, local fields, phonons or spin–orbit coupling", "program": "dft", "known_error": "We have no test on magnets, and in our tests on 54 other crystals with direct gaps over 1.2 eV, it missed the refractive index measured below the gap by 3% on average."}, "notes": ["In a magnet one shift for all transitions is crude, and those within an ion's own shell, which colour many such crystals, are missing.", "The onsets share the error of HSE06's gap. In our tests on 44 magnetic insulators of 3d metals, HSE06 missed the measured gap, mostly an edge of absorption, by 0.7 eV on average, and was usually too wide.", "The remaining notes are on the crystal's structure and ground state.", "Nearly all the compounds of Ra from which the hull is built are copies of like elements' compounds, so a missing competing phase is likelier than usual.", "In our tests on oxides, the gap in r²SCAN with a U missed measured ones by 0.5 eV on average, and was about as often too wide as too narrow.", "r²SCAN+U can choose the wrong magnetic order, or give one to a crystal that really has none."], "values": {"refractive_index_at_long_wavelengths": 1.88, "electronic_permittivity": 3.54, "refractive_index_at_589_nm": 1.95, "refractive_index_at_589_nm_by_polarisation": {"at 38° from a": 1.91, "at 45° from b": 1.97, "another way at 45° from b": 1.97}, "birefringence_at_long_wavelengths": 0.043, "birefringence_at_589_nm": 0.059, "abbe_number": 16, "onset_of_direct_absorption_at_1_per_μm_eV": 3.58, "onset_above_band_gap_eV": 0.18, "onset_of_direct_absorption_at_10_per_μm_eV": 3.85, "direct_absorption_at_589_nm_per_μm": 0, "efficiency_of_an_ideal_solar_cell_0.5_μm_thick_by_direct_absorption_percent": 1.0}, "structure": {"cell": {"a": 8.04, "b": 5.138, "c": 7.878, "beta": 95.29}, "sites": [["Ra", "2a", 0, 0, 0], ["Mn", "2c", 0, 0, 0.5], ["P", "4i", 0.3705, 0, 0.6902], ["O", "4i", 0.2301, 0, 0.5466], ["O", "4i", 0.3201, 0, 0.8711], ["O", "8j", 0.0178, 0.2553, 0.3278]], "relaxed_in": "r²SCAN+U (U = 1.7 eV on Mn)", "starting_structure": "a guess, made by putting other elements into another crystal's structure, with its cell estimated from like compounds, by learned potentials and a fit to DFT's volumes"}, "ground_state": {"method": "r²SCAN+U", "program": "dft", "energy_above_hull_meV_per_atom": 0, "magnetic_order": "antiferromagnetic"}, "notes_on_the_results": {"notes": ["Every transition is moved up by 1.19 eV, which makes the least direct gap 3.41 eV, as in HSE06. That is also its band gap, to within 0.02 eV.", "The transition across r²SCAN+U's least direct gap is forbidden or nearly so: its Kane energy 2|p|²/m is under 0.01 eV. No transition at that point up to 3.0 eV higher has a mean Kane energy of 1 eV.", "Some polarisation reaches 1 per μm at 3.56 eV, and at 3.85 eV all of them do, a spread of 0.29 eV. The first polarisation lies at 25° from b and the last at 46° from c, 82° apart.", "Up to 10 eV, the mean ε₂, smoothed by 0.1 eV, has 5 peaks, of which the lowest in energy and the most prominent are 3.0 at 4.1 eV, 3.5 at 5.2 eV, 2.4 at 6.0 eV and 1.7 at 7.0 eV."]}, "run_times": {"this_property": ["HSE06 single point with band energies (24 atoms, 24 k-points, bands at 5 k-points, spin-polarised): 65 s on 32 vCPUs (Intel Xeon).", "r²SCAN+U single point with independent-particle optics, 2 runs (24 atoms, 128 k-points, spin-polarised): 27 s (1 k-point for the optics, 54 empty bands) and 57 min (91 empty bands, k·p interpolation between the k-points) on 16 vCPUs.", "Together these used 16 vCPU-hours."]}}